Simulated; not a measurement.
{"subject": "Diffusion of one Co adatom on bare Si(100), with buckled dimers (p(2×2))", "series": ["Adatoms on bare Si(100), with buckled dimers (p(2×2)), in which the adatom changes", "Co adatoms on bare faces of compounds and semiconductors, in which the substrate changes"], "substrate": "The cell has H₁₆Si₅₆ and one adatom, in 10.87 × 10.87 Å at 90°, and is 24.7 Å high. The slab was cut from the bulk crystal, with 7 atomic layers and an H-capped back. The lowest 2 layers and their H are held. Its lattice constants are r²SCAN+rVV10's. The p(2×2) buckling stands in for the real face's closely related c(4×2). The clean slab was relaxed in each semilocal method, also from one random shake, which found nothing lower by over 0.02 eV.", "method": {"r²SCAN+rVV10": "Plane-wave PAW in the DFT code, with a cutoff of 510 eV (the middle of a smooth one), 2 × 2 k-points shifted off Γ, Gaussian smearing of 0.01 eV extrapolated to zero, and a dipole correction. Spin is collinear, with a free moment. Each site and saddle is converged to 0.03 eV/Å on DFT's own forces, and each saddle's DFT curvature along its path is negative or nearly zero, unless a doubt says otherwise. Forces had an SCF tolerance of 1e-6 eV an atom, which is looser than the default. Each energy had the default, and the program's search for lower electronic states.", "rev-vdW-DF2": "Converged in the same way in the same cell, with a cutoff of 510 eV. Its points began at r²SCAN+rVV10's, and it had no search of its own for other sites or paths.", "PBEsol": "Converged in the same way in the same cell, with a cutoff of 510 eV. Its points began at r²SCAN+rVV10's, and it had no search of its own for other sites or paths.", "HSE06+D3(BJ)": "Single points on r²SCAN+rVV10's structures, at 510 eV, with the search for lower electronic states. D3 has its published weights, under which its coefficients can jump along a path, so the barriers are HSE06's without it. Only each route's highest saddle was repeated.", "search": "The learned potential PET-OMat-S v1.0.0, corrected to this case's 395 r²SCAN+rVV10 points, proposed the structures. From 17 unlike places it found 37 sites and traced 213 paths between sites. Exchange with the surface's atoms isn't covered. Every energy here is DFT's, but which sites a saddle joins, and the stability of each point in other directions, rest on that corrected potential. Routes that stop at a minimum beneath the surface weren't sought.", "left_out": "The energies have no zero-point or thermal part, and no spin–orbit coupling. The cell is neutral, and the surface has no defects but those named."}, "known_errors": ["Against 87 measured barriers on flat faces, mostly of metals, r²SCAN+rVV10's median error is 26% (0.08 eV), more often too high than too low, which misses our mark of 20%. Between cases that share an adatom or a substrate and differ by over 0.1 eV, it has the right order in 169 of 186 pairs, with a mean error of 47% of the mean difference. The measurements have errors too, and those of different laboratories sometimes differ severalfold. Only 9 of them aren't on metals (Ge(001), Si(001), TiO2(110), graphene), and there the median error is 31% (0.09 eV), or 26% in PBEsol.", "Against 26 measured adsorption energies of metal atoms, nearly all on metals, r²SCAN+rVV10's median error is 26% (0.53 eV; always guessing the measured median gives 15%), and it binds too strongly in 21. That misses our mark of 10%.", "A harder search from other starts, begun on another potential, was made for 19 random cases of this sort (4 slower ones, on the less symmetric faces above all, had not ended, and may do worse). It changed 1 of 18 barriers by over 0.03 eV (+0.12 eV), and 3 more had a value in only one of the searches. Rearranged structures are only met by chance, and it met one over 0.1 eV below the usual search's lowest in 4 of those cases. In one its lowest site was 0.1 eV (3%) lower.", "Thicker or wider slabs of this sort weren't tried with an adatom."], "meanings": "An adsorption energy is from the clean slab and the free atom, and is negative where the atom binds. A barrier for hopping is the highest saddle on the lowest route that was found from the adatom's lowest site to a copy of it, less that site's energy. A structure counts as rearranged, and not as a site, if an atom of the slab has left its place, or if the adatom lies over 2 Å below where it would touch the slab from above (by covalent radii).", "doubts": ["Some of these results are doubtful; see the notes after them."], "energies_eV": {"barrier for hopping, in the easiest direction": {"r²SCAN+rVV10": 0.695, "rev-vdW-DF2": 1.063, "PBEsol": 1.215}, "barrier for hopping, in any other direction": {"r²SCAN+rVV10": 0.748, "rev-vdW-DF2": 1.178, "PBEsol": 1.68}, "adsorption energy": {"r²SCAN+rVV10": -3.888, "rev-vdW-DF2": -4.332, "PBEsol": -5.258}, "adsorption energy in the rearranged structure": {"r²SCAN+rVV10": -5.294}}, "not_found": ["HSE06 has no barrier for hopping in the easiest direction, as it puts the saddle's structure 0.496 eV below the site's.", "HSE06 has no barrier for hopping in any other direction, as it puts the saddle's structure 0.149 eV below the site's.", "The adsorption energy isn't given in HSE06+D3(BJ), as it puts a saddle's structure at least 0.50 eV below the site's."], "agreement_between_methods": ["The barrier for hopping spans 0.520 eV among these 3 methods, or 52% of their mean size.", "The adsorption energy spans 1.370 eV among these 3 methods, or 30% of their mean size.", "In rev-vdW-DF2 and PBEsol the saddle that is given here for another direction is the lower one, so there it gives the easiest direction's barrier.", "They agree on the sign of each energy that more than one of them gives."], "routes_in_r²SCAN+rVV10": {"barrier for hopping, in the easiest direction": "The route runs along the dimer rows. On the corrected potential the route has 20 moves, of 0.1, 0.5, 0.1, 0.5, 0.1, 0.3, 3.4, 0.3, 0.1, 0.5, 0.5, 0.1, 0.3, 3.4, 0.3, 0.1, 0.5, 0.1, 0.5 and 0.1 Å, and advances by (-5.4, -5.5) Å. A move of under 0.3 Å is the surface's own rearrangement, such as a dimer's flip.", "barrier for hopping, in any other direction": "The route runs across the dimer rows. On the corrected potential the route has 18 moves, of 0.1, 0.5, 0.1, 0.5, 0.1, 0.3, 1.3, 3.3, 1.2, 3.4, 0.1, 1.3, 0.3, 0.1, 0.5, 0.1, 0.5 and 0.1 Å, and advances by (-5.4, 5.4) Å. A move of under 0.3 Å is the surface's own rearrangement, such as a dimer's flip."}, "sites_and_saddles_in_r²SCAN+rVV10": {"lowest site": {"nearest_neighbours_A": "2 Si at 2.21, 1 Si at 2.22, 1 Si at 2.25, 1 Si at 2.27, 1 Si at 2.28, 1 Si at 2.46", "height_over_the_clean_slab's_outermost_atom_A": -0.66, "most_displaced_atom_of_the_slab": "Si, by 0.36 Å", "adatom's_Bader_charge_e": -0.66, "adatom's_Hirshfeld_moment_muB": 0.16, "cell's_moment_muB": 1.0, "highest_filled_and_lowest_empty_level_at_the_sampled_k_points_from_the_vacuum_eV": {"r²SCAN+rVV10": [-5.04, -4.56], "HSE06+D3(BJ)": [-5.27, -4.38]}, "atoms_around_the_adatom_A": "Co 0.00 0.00 0.00; Si -1.41 1.43 -0.93; Si 0.60 2.13 0.10; Si 1.56 -1.38 -0.76; Si -0.43 -2.20 0.12; Si -2.19 -0.40 0.42; Si 0.04 -0.02 -2.28; Si 2.31 0.35 0.78; Si -1.34 -1.34 -3.62; Si 1.39 1.33 -3.61; Si 3.89 1.31 -0.76"}, "saddle of the hop in the easiest direction": {"energy_over_the_lowest_site_eV": 0.695, "nearest_neighbours_A": "1 Si at 2.20, 1 Si at 2.22", "height_over_the_clean_slab's_outermost_atom_A": 1.35, "most_displaced_atom_of_the_slab": "Si, by 0.60 Å", "adatom's_Bader_charge_e": 0.05, "adatom's_Hirshfeld_moment_muB": 2.22, "cell's_moment_muB": 3.0, "highest_filled_and_lowest_empty_level_at_the_sampled_k_points_from_the_vacuum_eV": {"r²SCAN+rVV10": [-4.83, -4.33], "HSE06+D3(BJ)": [-5.0, -4.13]}, "adatom's_rough_share_of_the_motion_along_the_path": 0.89, "atoms_around_the_adatom_A": "Co 0.00 0.00 0.00; Si -1.37 0.26 -1.70; Si 0.53 -1.54 -1.52; Si 1.35 2.78 -1.40; Si -0.31 1.95 -2.90; Si 2.24 -0.71 -2.90; Si 3.01 1.33 -2.13"}, "saddle of the hop in another direction": {"energy_over_the_lowest_site_eV": 0.748, "nearest_neighbours_A": "1 Si at 2.23, 1 Si at 2.35, 1 Si at 2.43, 1 Si at 2.54", "height_over_the_clean_slab's_outermost_atom_A": -0.47, "most_displaced_atom_of_the_slab": "Si, by 0.85 Å", "adatom's_Hirshfeld_moment_muB": 1.76, "cell's_moment_muB": 3.0, "highest_filled_and_lowest_empty_level_at_the_sampled_k_points_from_the_vacuum_eV": {"r²SCAN+rVV10": [-5.06, -4.66], "HSE06+D3(BJ)": [-5.16, -4.5]}, "adatom's_rough_share_of_the_motion_along_the_path": 0.77, "atoms_around_the_adatom_A": "Co 0.00 0.00 0.00; Si 1.04 -1.54 -1.23; Si -0.50 0.06 -2.29; Si 2.41 -0.24 0.23; Si -1.85 1.53 -0.80; Si -0.15 -2.88 0.38; Si -0.95 3.30 0.54; Si 3.61 1.40 -0.98; Si 0.86 1.47 -3.64; Si -4.00 0.82 -0.18"}, "other site 1": {"energy_over_the_lowest_site_eV": 0.041, "nearest_neighbours_A": "2 Si at 2.20, 2 Si at 2.22, 1 Si at 2.35, 2 Si at 2.38", "height_over_the_clean_slab's_outermost_atom_A": -0.62, "most_displaced_atom_of_the_slab": "Si, by 0.90 Å, with its neighbours 1 Co at 2.38, 1 Si at 2.39, 1 Si at 2.48, 1 Si at 2.52 Å", "adatom's_Bader_charge_e": -0.56, "adatom's_Hirshfeld_moment_muB": 0.57, "cell's_moment_muB": 1.0, "highest_filled_and_lowest_empty_level_at_the_sampled_k_points_from_the_vacuum_eV": {"r²SCAN+rVV10": [-5.18, -4.72]}, "atoms_around_the_adatom_A": "Co 0.00 0.00 0.00; Si 1.37 -1.44 -0.94; Si -1.37 1.44 -0.94; Si 2.12 0.65 0.00; Si -2.12 -0.64 0.00; Si 0.00 0.00 -2.35; Si -0.32 -2.26 0.67; Si 0.32 2.26 0.68; Si -1.35 -1.37 -3.66; Si 1.35 1.37 -3.66; Si 1.30 3.87 -0.80; Si -1.31 -3.87 -0.80"}, "other site 2": {"energy_over_the_lowest_site_eV": 0.115, "nearest_neighbours_A": "1 Si at 2.08, 3 Si at 2.19, 1 Si at 2.39", "height_over_the_clean_slab's_outermost_atom_A": -1.05, "most_displaced_atom_of_the_slab": "Si, by 1.02 Å, with its neighbours 2 Si at 2.31, 1 Co at 2.39, 1 Si at 2.43 Å", "adatom's_Hirshfeld_moment_muB": 0.14, "cell's_moment_muB": 1.0, "highest_filled_and_lowest_empty_level_at_the_sampled_k_points_from_the_vacuum_eV": {"r²SCAN+rVV10": [-4.98, -4.64]}, "atoms_around_the_adatom_A": "Co 0.00 0.00 0.00; Si -0.21 0.20 -2.06; Si -1.52 1.57 -0.13; Si 2.05 0.60 0.47; Si -0.62 -2.04 0.51; Si 1.65 -1.68 0.38; Si -2.30 -0.39 0.95; Si 0.40 2.28 1.09; Si 1.29 1.45 -3.30; Si -1.44 -1.31 -3.30; Si 2.67 -2.68 -1.58; Si 1.31 3.95 -0.40"}, "other site 3": {"energy_over_the_lowest_site_eV": 0.133, "nearest_neighbours_A": "1 Si at 2.20, 1 Si at 2.21, 1 Si at 2.22, 1 Si at 2.28, 2 Si at 2.29, 1 Si at 2.39", "height_over_the_clean_slab's_outermost_atom_A": -0.65, "most_displaced_atom_of_the_slab": "Si, by 0.87 Å", "adatom's_Bader_charge_e": -0.64, "adatom's_Hirshfeld_moment_muB": 0.06, "cell's_moment_muB": 1.0, "highest_filled_and_lowest_empty_level_at_the_sampled_k_points_from_the_vacuum_eV": {"r²SCAN+rVV10": [-5.06, -4.58]}, "atoms_around_the_adatom_A": "Co 0.00 0.00 0.00; Si 0.61 2.12 0.05; Si -1.42 1.39 -0.95; Si 1.50 -1.45 -0.76; Si -0.42 -2.22 0.35; Si 0.02 -0.05 -2.29; Si -2.22 -0.42 0.40; Si 2.27 0.34 0.65; Si 1.38 1.31 -3.61; Si -1.32 -1.38 -3.63; Si 3.91 1.30 -0.77"}, "rearranged structure": {"energy_over_the_lowest_site_eV": -1.406, "place": "beneath the surface", "nearest_neighbours_A": "1 Si at 2.25, 1 Si at 2.32, 1 Si at 2.41, 1 Si at 2.42, 3 Si at 2.45", "height_over_the_clean_slab's_outermost_atom_A": -1.94, "most_displaced_atom_of_the_slab": "Si, by 0.95 Å, with its neighbours 1 Si at 2.37, 1 Si at 2.40, 1 Co at 2.45, 1 Si at 2.48 Å", "adatom's_Hirshfeld_moment_muB": 0.83, "cell's_moment_muB": 1.0, "highest_filled_and_lowest_empty_level_at_the_sampled_k_points_from_the_vacuum_eV": {"r²SCAN+rVV10": [-5.26, -4.6]}, "atoms_around_the_adatom_A": "Co 0.00 0.00 0.00; Si -1.50 -1.53 -0.69; Si 0.13 0.10 -2.32; Si 1.58 1.45 -1.11; Si -2.30 0.39 0.64; Si 0.43 -2.33 0.61; Si -0.57 1.09 2.11; Si 1.19 -0.64 2.04; Si 0.20 2.66 0.47; Si 2.79 0.22 0.51; Si -1.60 -3.24 1.27; Si -3.25 -1.64 1.20; Si -1.21 1.49 -3.61; Si 1.52 -1.26 -3.61"}}, "clean_surface": {"band_edges_on_a_Γ_centred_2x2_mesh_from_the_vacuum_eV": {"r²SCAN+rVV10": [-5.36, -4.98], "HSE06+D3(BJ)": [-5.52, -4.79]}, "the_same_at_the_k_points_of_the_adatom's_runs,_which_can_miss_the_edges": {"r²SCAN+rVV10": [-5.35, -4.9], "HSE06+D3(BJ)": [-5.51, -4.7]}}, "free_atom": {"moment_muB": {"r²SCAN+rVV10": 3.0, "rev-vdW-DF2": 3.0, "PBEsol": 3.0, "HSE06+D3(BJ)": 3.0}}, "notes_on_the_results": {"doubts": ["The search in r²SCAN+rVV10 ended with a site or path that DFT hadn't converged and that might change a barrier.", "The search in r²SCAN+rVV10 stopped at its limit of paths or time, with rival routes untraced, so a barrier may be too high, and the direction that is called the easiest is only the easiest that was found.", "The search met a structure in which the atom has gone beneath the surface, or displaced or reacted with its atoms, and which is 1.41 eV lower in r²SCAN+rVV10. So any barriers are those of a metastable adatom, and the barrier to that structure, which wasn't calculated, may be lower.", "In r²SCAN+rVV10 a path between sites that is lower than the hop leads down into a rearranged structure, on the corrected potential. It wasn't counted as a hop, so the atom may well sink or react before it hops, and no rates are given.", "At the lowest site the atom lies within the top layers, with six or more of their atoms around it, so it is no ordinary adatom.", "At the saddle of the hop in another direction an atom far from the adatom has moved by 0.8 Å, so its energy probably depends on the cell's size.", "At the other site 1 an atom far from the adatom has moved by 0.8 Å, so its energy probably depends on the cell's size.", "At the other site 2 an atom far from the adatom has moved by 0.8 Å, so its energy probably depends on the cell's size.", "At the other site 3 an atom far from the adatom has moved by 0.9 Å, so its energy probably depends on the cell's size.", "At the rearranged structure an atom far from the adatom has moved by 0.8 Å, so its energy probably depends on the cell's size.", "For the lowest site, saddle of the hop in the easiest direction, saddle of the hop in another direction and clean slab, the program warned in HSE06+D3(BJ) that D3's coefficients switch near this geometry, which affects the adsorption energy.", "In r²SCAN+rVV10, rev-vdW-DF2, PBEsol and HSE06+D3(BJ) the spin differs between a site and its saddle. The barrier assumes that it changes freely, and a crossing of the two states elsewhere on the path could lie higher.", "In r²SCAN+rVV10 and HSE06+D3(BJ) the spin differs between a site and its saddle. The barrier assumes that it changes freely, and a crossing of the two states elsewhere on the path could lie higher."]}, "run_times": ["r²SCAN+rVV10 relaxation of a clean slab (72 atoms): 61 s on 16 vCPUs (AMD EPYC).", "search for sites and paths on the learned potential PET-OMat-S v1.0.0 (73 atoms): 1,694 s on 8 vCPUs (Intel Xeon).", "r²SCAN+rVV10 single points that steer the search in the DFT code, 115 runs (73 atoms): 56 to 338 s each on 16 vCPUs (AMD EPYC, Intel Xeon).", "search for sites and paths on the learned potential PET-OMat-S v1.0.0, corrected to the DFT points so far, 12 runs (73 atoms): 1,569 to 2,617 s each on 8 vCPUs (AMD EPYC, Intel Xeon).", "r²SCAN+rVV10 points that settle a minimum, and its search for lower states, in the DFT code, 10 runs (73 atoms): 135 to 624 s each on 16 vCPUs (AMD EPYC).", "r²SCAN+rVV10 points that settle a saddle, and its search for lower states, in the DFT code, 19 runs (73 atoms): 122 to 1,011 s each on 16 vCPUs (AMD EPYC).", "search for sites and paths on the learned potential PET-OMat-S v1.0.0, corrected to the DFT points so far, 6 runs (73 atoms): 3,342 to 5,379 s each on 16 vCPUs (AMD EPYC, Intel Xeon).", "r²SCAN+rVV10 single point of a clean slab, with the search for lower states, in the DFT code (72 atoms): 67 s on 16 vCPUs (AMD EPYC).", "r²SCAN+rVV10 states of a free atom in the DFT code (1 atoms): 152 s on 8 vCPUs (AMD EPYC).", "r²SCAN+rVV10 single point of a clean slab, for its band edges, in the DFT code (72 atoms): 7 s on one H100.", "r²SCAN+rVV10 single points for the adatom's vibrations in the DFT code, 3 runs (73 atoms): 127 to 262 s each on 16 vCPUs (AMD EPYC, Intel Xeon 6975P-C).", "rev-vdW-DF2 relaxation of a clean slab, 2 runs (72 atoms): 26 to 85 s each on 16 vCPUs (AMD EPYC).", "rev-vdW-DF2 single point of a clean slab, with the search for lower states, in the DFT code (72 atoms): 47 s on 16 vCPUs (AMD EPYC).", "rev-vdW-DF2 states of a free atom in the DFT code (1 atoms): 67 s on 8 vCPUs (AMD EPYC).", "rev-vdW-DF2 points that settle a saddle, and its search for lower states, in the DFT code, 4 runs (73 atoms): 191 to 548 s each on 16 vCPUs (AMD EPYC, Intel Xeon).", "rev-vdW-DF2 points that settle a minimum, and its search for lower states, in the DFT code, 3 runs (73 atoms): 149 to 441 s each on 16 vCPUs (AMD EPYC, Intel Xeon).", "PBEsol relaxation of a clean slab, 2 runs (72 atoms): 13 to 61 s each on 16 vCPUs (AMD EPYC).", "PBEsol single point of a clean slab, with the search for lower states, in the DFT code (72 atoms): 36 s on 16 vCPUs (AMD EPYC).", "PBEsol states of a free atom in the DFT code (1 atoms): 52 s on 8 vCPUs (AMD EPYC).", "PBEsol points that settle a saddle, and its search for lower states, in the DFT code, 4 runs (73 atoms): 187 to 633 s each on 16 vCPUs (AMD EPYC, Intel Xeon).", "PBEsol points that settle a minimum, and its search for lower states, in the DFT code, 3 runs (73 atoms): 121 to 499 s each on 16 vCPUs (AMD EPYC, Intel Xeon).", "HSE06+D3(BJ) single point of a clean slab, with the search for lower states, in the DFT code (72 atoms): 26 s on one H100.", "HSE06+D3(BJ) states of a free atom in the DFT code (1 atoms): 136 s on 8 vCPUs (AMD EPYC).", "HSE06+D3(BJ) single point of a clean slab, for its band edges, in the DFT code (72 atoms): 10 s on one H100.", "HSE06+D3(BJ) single points, with the search for lower states, in the DFT code (73 atoms): 6,347 s on 32 vCPUs (Intel Xeon)."]}